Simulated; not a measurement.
{"formula": "Ti5Sn3N", "space_group": "P6_3/mcm", "property": "Mössbauer parameters", "of": {"nucleus": "119Sn"}, "method": {"name": "r²SCAN", "program": "dft", "known_error": "In our tests its isomer shifts missed 27 measured ones by 0.12 mm/s on average, and its splittings were typically a quarter off, and too large for tin(II)."}, "notes": ["The parameters are for atoms at rest. Velocities are for the γ ray of 23.87 keV. The splitting has the sign of eQVzz, for the excited level's tabulated quadrupole moment Q of −132 mb (Stone, IAEA, INDC(NDS)-0833, 2021).", "The isomer shift is against CaSnO₃ or SnO₂, from the density at the nucleus by a straight line that is fitted to the measured shifts of 27 sites. How well it ranks similar crystals hasn't been tested.", "Spin–orbit coupling is left out, which can move the gradients at and beside Sn. In our tests it moved some heavy elements' by next to nothing, and Bi's in Bi₂Se₃ by over half."], "caution": "The crystal's structure or ground state is in some doubt; see the notes after the results.", "structure": {"cell": {"a": 8.016, "c": 5.411}, "sites": [["Ti", "4d", "1/3", "2/3", 0], ["Ti", "6g", 0.2103, 0, 0.25], ["Sn", "6g", 0.5946, 0, 0.25], ["N", "2b", 0, 0, 0]], "relaxed_in": "r²SCAN", "starting_structure": "a guess, made by putting other elements into a known structure and scaling its cell"}, "values": {"sites": {"Sn": {"isomer_shift_mm_per_s": 1.72, "quadrupole_splitting_mm_per_s": 1.55, "Vzz_1e21_V_per_m2": -17.6, "asymmetry": 0.59, "Vzz_axis": "at right angles to c"}}}, "ground_state": {"method": "r²SCAN", "program": "dft", "energy_above_hull_meV_per_atom": 23, "magnetic_order": "none", "kind_of_order_is_decided_in_this_method": false}, "notes_on_the_results": {"notes": ["By Löwdin's projections, Sn's valence shell holds 1.37 s and 3.24 p electrons, of which the p orbital along the axis of Vzz holds 1.19 electrons, and the two across it 1.03 each on average. These counts move charge from anions to cations, so they compare only between sites with like neighbours, and to about 0.03 electron. In our tests an imbalance of under 0.2 electron followed the gradient poorly. In a few test crystals an s electron was worth about +3.6 mm/s of shift, and a p electron −0.4.", "The remaining notes are on the crystal's structure and ground state.", "The magnetic order is undecided, since the lowest states are too close to rank with confidence."]}, "run_times": {"this_property": ["r²SCAN single point with electric field gradients (18 atoms, 768 k-points): 20 s on 16 vCPUs (Intel Xeon).", "r²SCAN single point with electric field gradients (18 atoms, 324 k-points): 49 s on 4 vCPUs (Intel Xeon).", "r²SCAN single point (18 atoms, 324 k-points): 75 s on 4 vCPUs (Intel Xeon).", "Together these used 14 vCPU-minutes."]}}